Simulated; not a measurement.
{"formula": "Rb3Li2HgF9", "space_group": "P-3m1", "property": "magnetic ground state among collinear orders", "method": {"name": "r²SCAN", "program": "dft", "known_error": "On insulators without a U in our tests, it told rightly whether a magnet has a net moment or is an antiferromagnet in 124 of 135, missed measured ordered moments by 0.4 μB on average, and gave an order to 9 of 22 that really have none. Its competing phases and elements may have used any of our builds. Put on one zero, their energies agreed within 0.13 meV per atom in nine of ten, but about one magnetic run in fifty ended in another state."}, "notes": ["The moments are spins alone, and a site's is that within a sphere whose radius is about 0.4 of its atom's shortest bond.", "A label such as F2 counts that element's sites, in the structure's order.", "The values with spin–orbit coupling rest on a further run, with no atom moved and the spins started along c. All the others leave it out.", "The nearest spins form triangles, whose three spins can't all be opposed. So a non-collinear order, which this search leaves out, may be lower."], "caution": "Some of these results are doubtful; see the notes after them.", "structure": {"cell": {"a": 5.929, "c": 7.496}, "sites": [["Rb", "1a", 0, 0, 0], ["Rb", "2d", "1/3", "2/3", 0.3086], ["Li", "2d", "1/3", "2/3", 0.9024], ["Hg", "1b", 0, 0, 0.5], ["F", "3e", 0.5, 0, 0], ["F", "6i", 0.1653, 0.8347, 0.661]], "relaxed_in": "r²SCAN", "starting_structure": "a calculated one from the Alexandria database"}, "values": {"magnetic_order": "antiferromagnetic", "kind_of_order_is_decided_in_this_method": true, "net_moment_μB_per_formula_unit": 0.0, "site_moments_μB": {"Hg": [0.55, -0.55], "F2": [0.23, -0.23]}, "with_spin_orbit": {"sizes_of_spin_moments_μB": {"Hg": 0.55, "F": {"from": 0.0, "to": 0.22}}}, "without_it_on_the_same_k_points": {"sizes_of_spin_moments_μB": {"Hg": 0.55, "F": {"from": 0.0, "to": 0.23}}}, "list_of_orders": [{"order": "the ground state's order (spins opposed in 2/3 of the Hg–Hg pairs at 5.93 Å and none at 7.50 Å)", "energy_meV_per_magnetic_atom": -4.9}, {"order": "spins opposed in 2/3 of the Hg–Hg pairs at 5.93 Å and all at 7.50 Å", "energy_meV_per_magnetic_atom": -4.7}, {"order": "parallel spins", "energy_meV_per_magnetic_atom": 0}, {"order": "spins opposed in none of the Hg–Hg pairs at 5.93 Å and all at 7.50 Å", "energy_meV_per_magnetic_atom": 1.3}]}, "ground_state": {"method": "r²SCAN", "program": "dft", "energy_above_hull_meV_per_atom": 23}, "notes_on_the_results": {"notes": ["By their coarse meshes of k-points, the list's energies can be several meV off.", "Spins are opposed in 2/3 of the Hg–Hg pairs at 5.93 Å and in none at 7.50 Å. The spins form alternating (100) layers, 5.1 Å apart.", "This is the lowest state found from five collinear starts. The list's distances and energies, per Hg, are from rougher runs with fewer k-points, on the structure relaxed from parallel spins. With the full k-points, and relaxed only where that promised a gain, this state lies 4.9 meV per Hg below parallel spins. Relaxing this order promised next to no gain, so its structure is the one to which the parallel start relaxed. The list leaves out the state without moments, which lies at +447.", "In r²SCAN, a gap as narrow as this crystal's is often half the real one, or less."]}}